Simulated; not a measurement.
{"formula": "Pd(NO3)2·2H2O", "space_group": "P2_1/c", "property": "spin–orbit splittings at the band edges", "method": {"name": "r²SCAN with spin–orbit coupling", "program": "dft", "known_error": "In our tests on 11 semiconductors with no atom heavier than tellurium, r²SCAN's split-off energies were typically 5% under the measured ones (in Carrier and Wei, arXiv:cond-mat/0403409), while its gaps are usually too narrow, and its spin splittings have had only one test against measurement (Sakano et al., arXiv:1205.3005)."}, "notes": ["The bands, and so the gap, were made self-consistent with spin–orbit coupling, with no atom moved.", "The crystal has an inversion, which with time reversal keeps every level twofold, so no band's spins are split.", "Coordinates of k are in the reciprocal axes of the conventional cell.", "The remaining notes are on the crystal's structure and ground state.", "In a crystal of molecules, the gap in r²SCAN+rVV10 was typically 35 to 45% narrower than by G₀W₀ in our tests."], "structure": {"cell": {"a": 5.542, "b": 5.258, "c": 10.093, "beta": 97.02}, "sites": [["Pd", "2a", 0, 0, 0], ["N", "4e", 0.2388, 0.2288, 0.7231], ["H", "4e", 0.2614, 0.5994, 0.0415], ["H", "4e", 0.4236, 0.6672, 0.5942], ["O", "4e", 0.157, 0.0973, 0.283], ["O", "4e", 0.1898, 0.214, 0.5917], ["O", "4e", 0.3016, 0.7241, 0.5208], ["O", "4e", 0.3694, 0.0572, 0.7748]], "relaxed_in": "r²SCAN+rVV10", "starting_structure": "a calculated one from the Materials Project"}, "values": {"r²SCAN_gap_without_the_coupling_eV": 2.1, "r²SCAN_gap_with_the_coupling_eV": 2.07, "valence_top_at": "zone-boundary point k = (0.5, 0, 0)", "conduction_bottom_at": "zone-boundary point k = (0.5, 0.5, 0)", "valence_spin_splitting_meV": 0, "valence_spin_splitting_coefficient_α_eV_Å": 0, "conduction_spin_splitting_meV": 0, "conduction_spin_splitting_coefficient_α_eV_Å": 0}, "ground_state": {"method": "r²SCAN+rVV10", "program": "dft", "energy_above_hull_meV_per_atom": 5, "magnetic_order": "none"}, "notes_on_the_results": {"notes": ["Without the coupling, neither edge is a threefold level that lies clear of the other bands, so no split-off energy is given."]}, "run_times": {"this_property": ["r²SCAN single point (30 atoms, 36 k-points): 19 s on 4 vCPUs (Intel Xeon).", "r²SCAN single point (30 atoms, 144 k-points): 5 s on 16 vCPUs (AMD EPYC).", "r²SCAN single point with band energies, 2 runs (30 atoms, 36 k-points): 6 s (bands at 95 k-points) and 14 s (bands at 51 k-points) on 16 vCPUs.", "r²SCAN+SOC single point with band energies (30 atoms, 36 k-points, with a search for the band edges over many further k-points): 10 s on 16 vCPUs (AMD EPYC).", "Together these used 11 vCPU-minutes."]}}